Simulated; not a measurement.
{"formula": "RuH2Cl6", "space_group": "C2/c", "property": "Mössbauer parameters", "of": {"nucleus": "99Ru"}, "method": {"name": "r²SCAN+rVV10", "program": "dft", "known_error": "In our tests its isomer shifts missed 11 measured ones by 0.06 mm/s on average, of a range of 1.9."}, "notes": ["The parameters are for atoms at rest. Velocities are for the γ ray of 89.4 keV. The coupling is eQVzz, for the excited level's tabulated quadrupole moment Q of +231 mb (Stone, IAEA, INDC(NDS)-0833, 2021).", "The hyperfine field rests on the calculated magnetic order, leaves out its orbital and dipolar parts, which can be as large, and isn't given as a value. In our tests on two oxides, with parallel spins, it was 0.9 and 2.9 times the measured one.", "The isomer shift is against Ru metal, from the density at the nucleus by a straight line that is fitted to the measured shifts of 11 sites. Four of those are complex ions, which we calculated in salts of our own choice. We haven't compared this nucleus's calculated couplings with measured ones.", "The gradients are those of the magnetic state, whose order, uneven filling of the orbitals or slight distortion can give a site a gradient or an asymmetry that the structure's symmetry forbids.", "The gradient at Ru depends on how its open d shell is filled, which spin–orbit coupling, left out here, can change. In our tests on four salts of Fe with nearly degenerate d orbitals, the splittings were mostly 1.6 to 3 times too large.", "The remaining notes are on the crystal's structure and ground state.", "Without a U, the gap in r²SCAN+rVV10 of a compound with moments on an open d shell can be several times too narrow.", "r²SCAN+rVV10 can choose the wrong magnetic order, or give one to a crystal that really has none."], "caution": "The crystal's structure or ground state is in some doubt; see the notes after the results.", "values": {"sites": {"Ru": {"isomer_shift_mm_per_s": -0.39, "quadrupole_coupling_mm_per_s": 1.15, "Vzz_1e21_V_per_m2": 14.8, "asymmetry": 0.3, "Vzz_axis": "at 17° to its shortest bond (to Cl)", "contact_hyperfine_field_T": null}}}, "structure": {"cell": {"a": 12.246, "b": 10.757, "c": 5.931, "beta": 96.89}, "sites": [["Ru", "4e", 0, 0.0893, 0.25], ["H", "8f", 0.125, 0.4764, 0.7914], ["Cl", "8f", 0.1064, 0.077, 0.6086], ["Cl", "8f", 0.1163, 0.2287, 0.1303], ["Cl", "8f", 0.1293, 0.4084, 0.6114]], "relaxed_in": "r²SCAN+rVV10", "starting_structure": "a calculated one from the Alexandria database"}, "ground_state": {"method": "r²SCAN+rVV10", "program": "dft", "energy_above_hull_meV_per_atom": 32, "magnetic_order": "ferromagnetic", "kind_of_order_is_decided_in_this_method": false}, "notes_on_the_results": {"notes": ["At Ru the calculation gives a contact hyperfine field of −28.5 T, counted as positive along the crystal's net spin moment.", "By Löwdin's projections, Ru's d orbitals hold 6.62 electrons, and dxy + dx²−y² − (dxz + dyz)/2 − dz² is +0.48, with z along the axis of Vzz. These counts move charge from anions to cations, so they compare only between sites with like neighbours, and to about 0.03 electron. A positive imbalance makes Vzz more positive, but uneven p orbitals, which aren't counted, often outweigh it.", "The remaining notes are on the crystal's structure and ground state.", "The magnetic order is undecided, since the lowest states are too close to rank with confidence.", "A distortion to a lower symmetry strains the crystal by up to 2.9% and shifts atoms by up to 0.08 Å, which is averaged out in the structure that is given.", "The ground state leaves out spin–orbit coupling, which is strong on Ru, and can change or remove the moments, and with them the order and any gap."]}, "run_times": {"this_property": ["r²SCAN+rVV10 single point with electric field gradients (36 atoms, 120 k-points, spin-polarised): 4.0 min on 16 vCPUs (Intel Xeon).", "r²SCAN+rVV10 single point (36 atoms, 120 k-points, spin-polarised): 4.1 min on 16 vCPUs (Intel Xeon).", "Together these used 2.2 vCPU-hours."]}}